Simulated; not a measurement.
{"formula": "Hf3Ti2As3", "space_group": "P6_3/mcm", "property": "orbital make-up of the electronic states", "method": {"name": "r²SCAN, with Löwdin's projections of the states", "program": "our DFT code", "known_error": "In our tests on 61 crystals, our DFT code and VASP agreed within 0.05 eV on a centre and 1 point on a share nine times in ten, but another choice of orbitals often changes a share by 10 to 60% of itself, and typically moves a centre by 0.1 eV, or by 0.3 for an early metal's d and 0.7 for a metal's p."}, "notes": ["Our DFT code projects the states on free atoms' orbitals, made orthogonal by Löwdin's method, and our own script averages over energy, so counts and shares are approximate.", "A shell's centre is the mean energy of the middle 80% of its filled states, over all its element's atoms, and its marks are the means around their 10% and 90% points. Its count includes its share of the bonds, so a formally empty shell has one too.", "Energies are from the Fermi level, and states are counted down to −17 eV. A shell may have gaps between its marks, so its centre is a mean and needn't be a level. Weight in a distant band can pull a mark far out, and the centre too.", "Densities of states are of both spins, and are converged to about 5%, except beside narrow peaks and in dips. Those at the Fermi level are averaged over about 0.1 eV, so beside a steep edge they take in its tail.", "The rest of the states lies in shells that aren't named, such as most elements' outer s, or in no orbital, as between the atoms. Most metals' empty p shells aren't projected on, so their neighbours' counts and shares take in part of that weight.", "These states are calculated without spin–orbit coupling, which would split Hf 5d."], "structure": {"cell": {"a": 7.774, "c": 5.297}, "sites": [["Hf", "6g", 0.254, 0, 0.25], ["Ti", "4d", "1/3", "2/3", 0], ["As", "6g", 0.6086, 0, 0.25]], "relaxed_in": "r²SCAN", "starting_structure": "a calculated one, made by putting other elements into a structure from the Materials Project or the Crystallography Open Database and relaxing it with the learned potential PET-OMat"}, "values": {"filled_shells": {"Hf 5d": {"electrons_per_atom": 3.2, "centre_eV": -2.83, "lower_mark_eV": -8.0, "upper_mark_eV": -0.5}, "Ti 3d": {"electrons_per_atom": 3.1, "centre_eV": -1.91, "lower_mark_eV": -5.7, "upper_mark_eV": -0.3}, "As 4s": {"electrons_per_atom": 1.5, "centre_eV": -12.59, "lower_mark_eV": -13.6, "upper_mark_eV": -9.8}, "As 4p": {"electrons_per_atom": 3.7, "centre_eV": -4.75, "lower_mark_eV": -6.7, "upper_mark_eV": -3.0}}, "states_at_the_fermi_level_per_eV_per_atom": 0.83, "mean_states_per_eV_per_atom_in_ranges_from_the_fermi_level": {"−1.5 to 0 eV": 0.57, "−0.3 to 0 eV": 0.66, "0 to 0.3 eV": 0.91, "0 to 1.5 eV": 0.67}, "shares_at_the_fermi_level_percent": {"Hf 5d": 54, "Ti 3d": 33, "As 4p": 4, "As 4s": 1, "the rest": 8}, "states_at_the_fermi_level_per_eV_per_atom_of_its_element": {"Hf 5d": 1.19, "Ti 3d": 1.09, "As 4s": 0.025, "As 4p": 0.095}}, "ground_state": {"method": "r²SCAN", "program": "our DFT code", "energy_above_hull_meV_per_atom": 88, "magnetic_order": "none"}, "notes_on_the_results": {"notes": ["Within 1.5 eV of the Fermi level the density of states, per eV and atom and averaged over about 0.1 eV, is highest (1.02) at +1.45 eV. Within 1.5 eV of the Fermi level it is lowest (0.42) at +1.10 eV."]}, "run_times": {"this_property": ["Our DFT code, r²SCAN single point with density of states (16 atoms, 252 k-points, 1,300-point k-mesh for the density of states): 63 s on 16 vCPUs (Intel Xeon)."]}}